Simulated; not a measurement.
{"property": "structure and energy of a dislocation's core", "host": "Zr", "host_structure": "hcp", "dislocation": "basal ⟨a⟩ edge dislocation", "burgers_vector": "1/3⟨11-20⟩, 3.18 Å long", "line": "⟨1-100⟩", "glide_plane": "(0001)", "series": "The basal ⟨a⟩ edge dislocation by host and by form, and the dislocations of Zr.", "cell": "A periodic cell of 372 atoms, 5.5 Å long along the line, has two straight dislocations of opposite sign. Each lies 27 Å from the nearest other, and the cell was strained to cancel its mean normal stresses across the line, which leaves shear stresses of up to 0.2 GPa. Like dislocations repeat every 49 Å on a glide plane, which makes a split or spread core narrower than a lone one.", "method": "Plane-wave PAW DFT, at 0 K, with no vibrations or spin–orbit coupling. Every run has a cutoff of 330 eV (the middle of its fade, and below the program's default for many elements) and Gaussian smearing of 0.25 eV. PBEsol relaxed the structures, at its own lattice. The values in r²SCAN and RPBE are single points on those, scaled to each one's own volume. Each supercell's energy follows the DFT code's search for lower electronic states, magnetic ones included. Forces are under 0.005 eV/Å on a 1×1×4 k-mesh that is shifted by a quarter step. The final energies are on eighteen shifted meshes, of 1×1×5 in PBEsol, r²SCAN and RPBE. Their mean stands for one with 3×3 points across the line, and four times as many along it as each has.", "search": "Classical potentials, fitted to other crystals of this sort or to this one, relaxed 60 starts from elasticity, some after heating. DFT relaxed 2 of their lowest results. Only neutral cells of this period were tried.", "definition": "Energies are for each Å of one dislocation, as the mean of the two. The excess is over the same atoms in the perfect crystal, and depends on this cell. The core's energy is that less the array's anisotropic elastic energy, for unsplit dislocations with a core radius of b. So it includes the splitting, whose width this cell sets. The excess volume is the cell's over the crystal's for the same atoms, at the crystal's length along the line. It includes the change that would cancel the final meshes' mean normal stresses across the line, by linear elasticity.", "known_errors": "Three cores were compared with electron micrographs, within a check that failed on semiconductors. r²SCAN makes Al's Lomer core compact, as seen. In PBEsol, Ti's prismatic edge is 7% too narrow, and the partials of Al's 60° dislocation are 24% too far apart (18–36% by other fits, with 30% allowed). Energies, bond lengths and all other cores, including every bcc one, are unchecked. In 8 split or spread cores, a cell with about a third fewer atoms raised the core's energy by 0.02 eV/Å (13%) on average, so a lone dislocation's is probably much lower, as the cell squeezes the splitting. Those tests of size had coarser k-meshes. The structure and its widths are from the relaxation's coarse mesh. In 58 tests of r²SCAN, PBEsol and RPBE on small cells, these settings gave forces within 0.5% of those at 600 eV with the default cores.", "excess_energy_eV_per_ang": {"PBEsol": 0.577, "r²SCAN": 0.76, "RPBE": 0.669}, "agreement": "They span 0.183 eV/Å, or 27% of their mean size.", "in_PBEsol": {"core_energy_eV_per_ang": 0.195, "elastic_energy_eV_per_ang": 0.381, "prefactor_K_eV_per_ang": 0.222, "excess_volume_ang3_per_ang": -0.6, "crystal": {"lattice_ang": {"a": 3.183, "c": 5.123}, "stiffness_GPa": {"C11": 134, "C12": 80, "C13": 72, "C33": 172, "C44": 22}}}, "structure_in_PBEsol": {"about": "z is along the line, and y normal to (0001). The atoms nearest to a core are given as element, x, y and z in Å from its middle, and Löwdin charge in e (less the cell's mean).", "cell_ang": [[49.21, 0.0, 0.0], [0.09, 30.79, 2.76], [0.0, 0.0, 5.51]], "one of the two cores": {"atoms_unlike_the_crystal's_by_common_neighbour_analysis_in_5.51_ang_of_line": {"fcc": 6, "other": 8}, "least_and_greatest_Voronoi_volume_percent_over_the_crystal's": [-4.2, 6.4], "x_ang_at_which_the_edge_component's_slip_reaches_10_25_50_75_and_90_percent": [-11.3, -5.1, 0.0, 5.1, 11.2], "atoms": ["Zr -0.09 -0.48 0.55 -0.03", "Zr 1.36 -0.46 3.32 -0.03", "Zr -1.53 -0.45 3.32 -0.03", "Zr 2.81 -0.40 0.59 -0.04", "Zr -2.98 -0.39 0.59 -0.04", "Zr 4.28 -0.33 3.39 -0.04", "Zr -4.45 -0.31 3.40 -0.04", "Zr 5.77 -0.26 0.69 -0.04", "Zr -5.95 -0.24 0.70 -0.04", "Zr 7.28 -0.19 3.51 -0.03", "Zr -7.46 -0.16 3.51 -0.02", "Zr -0.10 2.19 1.90 0.03", "Zr 8.81 -0.12 0.80 -0.02", "Zr 1.62 2.20 4.65 0.03", "Zr -8.99 -0.08 0.80 -0.01", "Zr -1.82 2.21 4.65 0.03", "Zr 3.33 2.25 1.88 0.03", "Zr -3.52 2.27 1.88 0.03", "Zr 10.36 -0.05 3.60 -0.01", "Zr 5.02 2.31 4.62 0.02", "Zr -10.54 0.00 3.60 -0.01", "Zr -5.21 2.33 4.61 0.02", "Zr 6.70 2.37 1.85 0.02", "Zr -6.88 2.40 1.84 0.02", "Zr 11.92 0.03 0.87 -0.01", "Zr -12.10 0.07 0.87 -0.01", "Zr -1.59 -3.09 1.86 -0.01", "Zr 1.41 -3.10 1.86 -0.01", "Zr -0.09 -3.12 4.62 -0.01", "Zr -3.10 -3.03 4.61 0.00", "Zr 2.91 -3.04 4.61 0.00", "Zr -4.60 -2.95 1.86 0.00", "Zr 4.41 -2.97 1.86 0.00", "Zr 8.35 2.44 4.60 0.01", "Zr -6.11 -2.87 4.62 0.00", "Zr 5.93 -2.89 4.62 0.00", "Zr -8.53 2.47 4.59 0.01", "Zr 7.45 -2.81 1.86 0.00", "Zr -7.63 -2.78 1.87 0.00", "Zr 13.48 0.10 3.65 0.00"]}}, "run_times": ["PBEsol relaxations of a clean dipole's atoms and cell, in the DFT code, 2 runs (372 atoms): 166 to 169 s each on one H200.", "PBEsol single point of a clean dipole, with a search for lower electronic states, in the DFT code, 18 runs (372 atoms): 106 to 128 s each on one H100.", "r²SCAN single point of a clean dipole, with a search for lower electronic states, in the DFT code, 18 runs (372 atoms): 253 to 270 s each on one H100.", "RPBE single point of a clean dipole, with a search for lower electronic states, in the DFT code, 18 runs (372 atoms): 123 to 146 s each on one H100."]}